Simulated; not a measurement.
{"step": "Si3H8* + F* → SiH3SiH2SiH2* + HF*", "face": "tetragonal MoSi₂(112)", "about": "Part of a network of reactions for the thermal atomic layer deposition of MoSi2 on itself. The slab was cut from the crystal at rev-vdW-DF2's lattice (a = 3.215, c = 7.867 Å), and is 8.3 Å thick, with its lowest 57% of atoms held and Si outermost. In rev-vdW-DF2 it had the lowest surface energy of 19 endings of 9 low-index faces that aren't polar, each in its smallest cell, at chemical potentials midway between those of the film's equilibria with its two neighbouring solids. In rev-vdW-DF2's tests of this slab with Cl, CO and an adatom, a finer k-mesh than the energies' moved an energy of adsorption by up to 0.02 eV (1.8%), a wider cell (where the site was the same) by 0.03 eV (2.3%), and more held layers by 0.09 eV (7.4%), where the percentages are of those energies' mean size. Its outer atoms shift off their symmetric places, in patterns that lie within 0.02 eV a cell of one another. The film is taken to be this form of the crystal, though it may grow in another, or be amorphous.", "method": "Plane-wave PAW DFT in our DFT code. rev-vdW-DF2 made the structures and vibrations, from starts that learned potentials proposed, and r²SCAN+rVV10, optB88-vdW and RPBE are single points on those structures. optB88-vdW is close kin to rev-vdW-DF2, so their agreement shows little, and RPBE has no dispersion, so it binds large fragments too weakly. A star marks what is adsorbed. Each fragment is alone in its cell on a clean face, where a film that grows is crowded and rough. Energies are electronic, with no zero-point energy unless they say so. The slab is Mo24Si60, with its lowest 48 atoms held, in a cell of 1.24 nm² by 25 Å, with a dipole correction. Its k-mesh is 2×2 shifted for structures and 3×3 for energies, which are extrapolated from a Gaussian smearing of 0.2 eV. Each energy had a search for lower electronic states. rev-vdW-DF2's also tested for a magnet, and the other methods have spin only where it found one. Wavenumbers are with the slab held still, so by the reduced mass the stretch of a bond to one of its atoms is too low, by up to about half where that atom is much the lighter. Reactants and products are each at their lowest found, and apart, from runs that aren't among those timed here. For a metal complex that any cycle doses, a whole silane, H2, O2, O3 and N2O, that is only among the forms in which it lands from the gas. Atoms count as bonded within 1.22 times the sum of their covalent radii plus 0.1 Å, and hollows of different stacking aren't told apart.", "search": "The learned potential PET-MAD began 18 scans and 40 guesses with the bonds half made, and refined the lowest, which it also tried at 24 other places. Another learned potential climbed from 32 copies of the lowest tops. DFT tried 4 of the lowest paths, and a lower one may exist. Moves between sites and conformers are taken to be faster than the step. One calculator jumped between all these structures, which is the likely cause of any warning on its trajectory's energy.", "known_errors": ["Against 15 barriers of small molecules on Ru, Rh, Ir and NiAl, derived from measurements (three are those of functionals that match molecular beams, one of them RPBE), the mean absolute error was 0.41 eV (46% of the mean size) in rev-vdW-DF2, 0.50 (55%) in r²SCAN+rVV10, 0.35 (39%) in optB88-vdW and 0.16 (18%) in RPBE. On average rev-vdW-DF2 put the 7 from the gas 0.56 eV (77%) too low, the 5 splittings on the surface 0.29 eV (31%) too low and the 3 recombinations 0.28 eV (22%) too high. In rev-vdW-DF2, 29 differences between them of over 0.2 eV (0.87 on average) were 58% off, and 86% had the right sign. So rev-vdW-DF2 missed our pass mark (0.2 eV and 25%, with differences under 50% off and 85% right in sign). RPBE met it. Trends between faces are barely tested. No measured case had a halogen, a precursor or a large ligand, or was on Mo or a silicide.", "A random 162 steps were searched again on PET-MAD alone, about three times as hard and from another seed. In rev-vdW-DF2 its top was over 0.1 eV lower (about 14% of a typical barrier) in 24, and that much higher in 11. Only 10 of the lower ones were converged saddles that lead to the products, and those were at most 0.5 eV lower.", "As a test of the program alone, VASP made r²SCAN+rVV10 single points on the same structures for 1099 steps of smaller fragments without spin. Its barriers differed from our DFT code's by a mean 0.004 eV (0.6% of their mean size), and by at most 0.03."], "outcome": "The top is a saddle that was converged on DFT's forces, with a negative curvature along its mode. DFT relaxations from its two sides gave the structures before and after it. Those could stop at 0.05 eV/Å, so either may be a shelf and no true minimum.", "top_above_the_reactants_eV": {"rev-vdW-DF2": 1.96, "r²SCAN+rVV10": 2.06, "optB88-vdW": 2.05, "RPBE": 2.16, "range": "0.20 eV, 10% of their mean size (0.10 eV without RPBE)"}, "reaction_energy_eV": {"rev-vdW-DF2": 0.82, "r²SCAN+rVV10": 0.86, "optB88-vdW": 0.91, "RPBE": 0.78, "range": "0.13 eV, 15% of their mean size (0.09 eV without RPBE)", "signs": "agree"}, "rates": {"about": "By transition-state theory, at kT/h over the highest in free energy of the top and the two sides, with no tunnelling, diffusion or count of equivalent paths. Where two fragments meet, a constant is per site, and is to be multiplied by both coverages. The adsorbate's atoms vibrate harmonically on a rigid slab, with imaginary modes and those under 50 cm⁻¹ raised to that, which understates the entropy of what is loosely bound.", "°C": [200, 300, 400], "forward": {"rev-vdW-DF2_zero_point_change_to_the_top_eV": -0.11, "rev-vdW-DF2_prefactor_over_the_top_at_300_°C_per_s": "6.1e+11", "log10_rate_constant_per_s": {"rev-vdW-DF2": [-7.9, -4.5, -2.0], "r²SCAN+rVV10": [-8.9, -5.3, -2.7], "optB88-vdW": [-8.9, -5.3, -2.7], "RPBE": [-10.0, -6.2, -3.5], "range": [2.1, 1.7, 1.5], "range_without_RPBE": [1.0, 0.8, 0.7]}}, "backward": {"rev-vdW-DF2_zero_point_change_to_the_top_eV": -0.14, "rev-vdW-DF2_prefactor_over_the_top_at_300_°C_per_s": "1.7e+11", "log10_rate_constant_per_s": {"rev-vdW-DF2": [0.6, 2.4, 3.7], "r²SCAN+rVV10": [0.0, 2.0, 3.3], "optB88-vdW": [0.5, 2.4, 3.7], "RPBE": [-2.0, 0.3, 1.9], "range": [2.6, 2.1, 1.8], "range_without_RPBE": [0.6, 0.4, 0.4]}}}, "in_rev-vdW-DF2": {"apart": {"Si3H8*": "no bond to the slab", "F*": "F to 1 Si", "HF*": "no bond to the slab", "SiH3SiH2SiH2*": "Si to 1 Si"}, "along_the_path": {"before": {"eV_against_the_top_on_the_structures_mesh": -1.28, "parting_Si1–H2_Å": 1.53, "forming_H2–F12_Å": 3.38, "bonded": "F to 1 Si"}, "top": {"eV_against_the_top_on_the_structures_mesh": 0.0, "parting_Si1–H2_Å": 1.91, "forming_H2–F12_Å": 1.27, "bonded": "Si to 1 Si; F to 1 Si"}, "after": {"eV_against_the_top_on_the_structures_mesh": -1.03, "parting_Si1–H2_Å": 2.87, "forming_H2–F12_Å": 0.95, "bonded": "Si to 1 Si"}}, "at_the_top": {"bonds_to_the_slab_Å": {"Si1–Si(s)": [2.52], "F12–Si(s)": [1.88]}, "own_bonds_Å": {"Si1–H3": 1.5, "Si1–H4": 1.51, "Si1–Si5": 2.36, "Si5–H6": 1.5, "Si5–H7": 1.5, "Si5–Si8": 2.35, "Si8–H9": 1.5, "Si8–H10": 1.5, "Si8–H11": 1.5}, "bader_charge_e": -0.53, "bader_charges_e": {"Si1": 1.19, "Si5": 1.31, "Si8": 1.97, "F12": -0.78}, "work_function_eV": {"clean": 4.58, "with_it": 4.41}, "largest_move_of_a_slab_atom_Å": 0.45, "wavenumbers_cm-1": "1134i 37 48 65 86 106 122 143 153 191 251 343 358 385 387 439 474 483 571 585 639 658 759 835 842 884 893 895 909 2073 2109 2121 2122 2127 2141 2148", "structure_Å": "Si1 0.00 0.00 2.57; H2 1.52 0.48 1.52; H3 -0.12 -1.49 2.67; H4 1.02 0.45 3.58; Si5 -1.93 1.18 3.23; H6 -2.28 0.72 4.62; H7 -3.09 0.86 2.33; Si8 -1.38 3.46 3.28; H9 -2.59 4.33 3.33; H10 -0.56 3.70 4.51; H11 -0.55 3.81 2.08; F12 2.77 0.74 1.53; Si(s) 0.05 0.47 0.10; Si(s) 3.48 1.19 -0.15"}}, "notes": ["Si3H8* is taken as it lands from the gas, with no full bond from its Si to the slab. A form with one may be much lower, and may be the one in which it lands on another face."], "run_times": ["a search for a fragment's poses with the learned potential PET-MAD (95 atoms): 628 s on 16 vCPUs (AMD EPYC).", "a search for a step's saddles with the learned potential PET-MAD (96 atoms): 2,393 s on 16 vCPUs (AMD EPYC).", "rev-vdW-DF2 search for a saddle and its ends in our DFT code, with the learned potential PET-MAD choosing the steps, 2 runs (96 atoms): 445 to 851 s each on 16 vCPUs (AMD EPYC).", "rev-vdW-DF2 relaxation of a slab in our DFT code (84 atoms): 23 s on 16 vCPUs (AMD EPYC).", "rev-vdW-DF2 single point on a slab in our DFT code, with a search for lower electronic states, 3 runs (84 to 96 atoms): 16 to 299 s each on 16 vCPUs (AMD EPYC).", "r²SCAN+rVV10 single point on a slab in our DFT code, with a search for lower electronic states, 2 runs (84 to 96 atoms): 92 to 170 s each on 16 vCPUs (AMD EPYC).", "optB88-vdW single point on a slab in our DFT code, with a search for lower electronic states, 2 runs (84 to 96 atoms): 29 to 55 s each on 16 vCPUs (AMD EPYC).", "RPBE single point on a slab in our DFT code, with a search for lower electronic states, 2 runs (84 to 96 atoms): 41 to 42 s each on 16 vCPUs (AMD EPYC).", "searches for saddles and their ends with a learned potential, and not DFT (96 atoms): 27 s on one shared H100.", "rev-vdW-DF2 force constants of an adsorbate by finite differences in our DFT code, 2 runs (96 atoms): 495 to 635 s each on 16 vCPUs (AMD EPYC)."]}